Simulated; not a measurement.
{"formula": "TiMo5Si2", "space_group": "P-4m2", "property": "surface energy and work function", "of": {"face": "(1 1 0)", "terminations": ["2 Si, with 2 Mo at 0.87 Å beneath it as cut", "2 Mo, with TiMo at 0.86 Å beneath it as cut"]}, "method": {"name": "r²SCAN on a slab", "program": "dft", "known_error": "In our r²SCAN tests, work functions were 0.2 eV too low on average and up to 0.7 (37 faces of 16 crystals), and five elements' mean surface energies within 21% of measurement; compounds' are untested."}, "notes": ["The surface stress is rough: in our test on one face of a metal, it went from 0.8 to 1.9 N/m with the mesh and the thickness.", "The cut breaks 29.8 Mo–Si (2.70 to 2.75 Å), 17.9 Mo–Mo (2.46 to 3.00 Å), 11.9 Ti–Mo (3.00 Å) and 6.0 Ti–Si (2.73 Å) bonds per nm², for the two new faces together.", "The slab's two sides differ, so its energy and stress are their means, and any pair of numbers is in the order of the terminations.", "The slab is bare and stoichiometric. A learned potential (PET-OMat) chose its cut and starting positions, from which r²SCAN relaxed it, with its middle held. A reconstruction may have been missed, and no other thickness was tried."], "structure": {"cell": {"a": 4.909, "c": 4.836}, "sites": [["Ti", "1a", 0, 0, 0], ["Mo", "1d", 0, 0, 0.5], ["Mo", "4k", 0.2506, 0.5, 0.2516], ["Si", "2g", 0, 0.5, 0.7542]], "relaxed_in": "r²SCAN", "starting_structure": "a guess, made by putting other elements into another crystal's structure, and relaxing or resizing it with learned potentials", "slab": {"atoms": 24, "thickness_A": 10.4, "surface_cell": {"a": 4.84, "b": 6.94, "gamma": 90.0}}}, "values": {"mean_surface_energy_J_per_m2": 2.91, "work_function_eV": [4.62, 3.92], "mean_tensile_surface_stress_averaged_over_directions_N_per_m": 2.7, "outer_atoms_move_out_from_slab_middle_A": [{"Si": -0.25}, {"Mo": -0.12}]}, "ground_state": {"method": "r²SCAN", "program": "dft", "energy_above_hull_meV_per_atom": 0, "magnetic_order": "none"}, "notes_on_the_results": {"notes": ["Another cut of this face gives 2.86 J/m²."]}, "run_times": {"this_property": ["The learned potential PET-OMat, first guess at the structure, which DFT may not use (8 atoms): 9 s on 4 vCPUs (AMD EPYC).", "The learned potential PET-OMat, screening and relaxations of candidate slabs, 3 runs (at most 112 atoms): from 45 s (1 face) to 3.6 min (12 faces) on 16 vCPUs, summing to 5.2 min.", "r²SCAN relaxation in a fixed cell, 6 runs (cell with vacuum): from 28 s (24 atoms, 64 k-points, 5 steps) to 80 s (48 atoms, 36 k-points, 6 steps) on 16 vCPUs, summing to 4.9 min.", "r²SCAN single point, 8 runs: from 14 s (16 atoms, 896 k-points) to 2.2 min (48 atoms, 64 k-points, cell with vacuum) on 16 vCPUs, summing to 7.0 min.", "r²SCAN single point, 3 runs (8 atoms): from 42 s (1,694 k-points) to 73 s (1,848 k-points) on 4 vCPUs, summing to 3.0 min.", "Together these used 4.8 vCPU-hours.", "These runs were for 6 cuts of its faces together."]}}